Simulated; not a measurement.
{"fragment": "SiH3", "formula": "SiH3", "covered_by": "N(CH3)2*, 6 in the cell, or 3.9 a nm²", "face": "TaSi₂(10-12)", "about": "Part of a network of reactions for the thermal atomic layer deposition of TaSi2 on itself. The slab was cut from the crystal at rev-vdW-DF2's lattice (a = 4.800, c = 6.586 Å), and is 7.6 Å thick, with its lowest 52% of atoms held and Si outermost. In rev-vdW-DF2 it had the lowest surface energy of 24 endings of 6 low-index faces that aren't polar, each in its smallest cell, at chemical potentials midway between those of the film's equilibria with its two neighbouring solids. In rev-vdW-DF2's tests of this slab with Cl, CO and an adatom, a finer k-mesh than the energies' moved an energy of adsorption by up to 0.009 eV (0.6%), a wider cell (where the site was the same) by 0.01 eV (0.7%), and more held layers by 0.06 eV (3.8%), where the percentages are of those energies' mean size.", "method": "Plane-wave PAW DFT in our DFT code. rev-vdW-DF2 made the structures and vibrations, from starts that learned potentials proposed, and r²SCAN+rVV10, optB88-vdW and RPBE are single points on those structures. optB88-vdW is close kin to rev-vdW-DF2, so their agreement shows little. RPBE has no dispersion, so it binds large fragments too weakly, to the slab and to each other. A star marks what is adsorbed. Energies are electronic, with no zero-point energy unless they say so. PET-MAD ran with D3 dispersion. The slab is Ta27Si60, with its lowest 45 atoms held, in a cell of 1.53 nm² by 25 Å, with a dipole correction. Its k-mesh is 2×2 shifted for structures and 3×3 shifted for energies, which are extrapolated from a Gaussian smearing of 0.2 eV. Each energy had a search for lower electronic states. rev-vdW-DF2's also tested for a magnet, and the other methods have spin only where it found one. In a bond or a structure the slab's atoms are marked (s) and the layer's (l), and z is from the slab's highest atom under the layer alone. Atoms count as bonded within 1.22 times the sum of their covalent radii plus 0.1 Å, and hollows of different stacking aren't told apart. Wavenumbers are with the slab held still, so by the reduced mass the stretch of a bond to one of its atoms is too low, by up to about half where that atom is much the lighter. The layer is held still too, so the stretch of a heavy atom's bond to one of its light atoms can be several times too low. The layer's copies are spectators, and whatever the equation names is added to them. Every structure has that same count, which stay whole on the slab but are arranged anew, and its energy is taken against the layer alone, as its own search arranged it, which needn't be the lowest way. What is added can squeeze the spectators into the rest of a small cell, which can cost more than on a wide face at this coverage. Only a metal atom that is added, bare or in a complex, may bond to spectators, and not if one of its ligands is their like. Any other bond to one counts as another species, and so as another step. Whether such a layer would form, or last at a process's temperature, isn't tested here.", "the_layer_alone_in_rev-vdW-DF2": {"copies_by_their_bonds": {"N to 1 Si and 1 Ta": 3, "N to 1 Si": 3}}, "known_errors": ["Against 9 binding energies of H, O and small molecules on Ru, Rh and Ir, derived from measurements, the mean absolute error was 0.33 eV (29% of the mean size) in rev-vdW-DF2, 0.49 (43%) in r²SCAN+rVV10, 0.33 (29%) in optB88-vdW and 0.29 (25%) in RPBE. In rev-vdW-DF2, all of them were too strong. RPBE's error is mostly that of NH₃ and two alkanes, which it binds too weakly or not at all. In rev-vdW-DF2, 7 differences between them of over 0.2 eV (0.61 on average) were 25% off, and 100% had the right sign. So rev-vdW-DF2 missed our pass mark (0.2 eV and 25%, with differences under 50% off and 85% right in sign). Trends between faces are barely tested. No measured case had a halogen, a precursor or a large ligand, or was on Mo or a compound.", "That check is of clean faces. Among spectators only two values were checked, water's binding among O on Ru and CO's barrier to burning among O on Rh (with 0.44 of a layer, against the measured 0.5), and the mean absolute error was 0.18 eV (20% of the mean size) in rev-vdW-DF2, 0.33 (37%) in r²SCAN+rVV10, 0.18 (21%) in optB88-vdW and 0.27 (30%) in RPBE. These are too few for a pass.", "A lower arrangement may exist. A fragment that is no step's reactant has seldom had such a start.", "Of 161 random states and tops on covered faces, a search twice as long from another seed found one lower by over 0.1 eV for 29 (18%), by 1.12 eV at most, and only a higher one for 25. It found one for 1 of the 2 that had none.", "In 14 random cases with no spin in the narrower cells, VASP's r²SCAN+rVV10 gave the saddles' heights over their two ends within 0.008 eV of this program's on average (1.0% of their mean size), and 0.04 eV at worst."], "search": "The learned potential PET-MAD relaxed 62 starts, and then 48 changes to the lowest. Some were set aside, as it bonded to a spectator (5 starts); one of the slab's atoms left its site (3 starts); it broke up (3 starts). Another learned potential relaxed the lowest again. DFT relaxed 5 of the proposed structures.", "reaction": "SiH4(g) → SiH3* + 0.5 H2(g)", "its_energy_eV": {"covered": {"rev-vdW-DF2": -0.38, "r²SCAN+rVV10": -0.48, "optB88-vdW": -0.21, "RPBE": 0.29, "range": "0.77 eV, 226% of their mean size (0.27 eV without RPBE)", "signs": "differ, but only by RPBE's"}, "clean": {"rev-vdW-DF2": -0.89, "r²SCAN+rVV10": -0.98, "optB88-vdW": -0.83, "RPBE": -0.37}}, "rise_from_the_clean_face_eV": {"rev-vdW-DF2": 0.51, "r²SCAN+rVV10": 0.49, "optB88-vdW": 0.61, "RPBE": 0.66, "range": "0.17 eV, 30% of their mean size (0.12 eV without RPBE)", "signs": "agree"}, "in_rev-vdW-DF2": {"bonded": "Si to 2 Si and 2 Ta; H to 1 Ta (×2)", "bonded_on_the_clean_face": "Si to 1 Si and 1 Ta; H to 1 Ta", "bonds_to_the_slab_Å": {"Si1–Si(s)": [2.54, 2.55], "Si1–Ta(s)": [2.59, 2.65], "H3–Ta(s)": [1.86], "H4–Ta(s)": [1.87]}, "own_bonds_Å": {"Si1–H2": 1.5, "Si1–H3": 1.85, "Si1–H4": 1.83}, "bader_charge_e": -0.6, "bader_charges_e": {"Si1": 0.97, "H2": -0.64, "H3": -0.46, "H4": -0.48}, "work_function_eV": {"the_layer_alone": 3.4, "with_it": 3.52}, "wavenumbers_cm-1": "201 240 298 475 527 581 639 788 825 1552 1579 2062", "to_the_nearest_spectators_Å": ["H4–H(l) 2.37", "H4–H(l) 2.44", "H3–C(l) 2.52"], "structure_Å": "Si1 0.00 0.00 0.64; H2 -0.05 0.19 2.13; H3 0.49 1.78 0.50; H4 1.68 -0.69 0.87; Ta(s) 0.31 1.72 -1.36; Ta(s) 1.71 -1.10 -0.96; Si(s) -2.11 0.70 -0.61; Si(s) -0.69 -2.28 -0.24; H(l) 3.05 0.43 2.44; H(l) 2.16 -2.68 2.20; C(l) -0.43 3.72 1.82"}, "notes_on_the_results": {"doubts": ["SiH3*, with the layer, moves an atom of the slab by about 0.87 Å, so it doesn't simply lie on the face as that was cut."]}, "run_times": ["a search for a fragment's layers with the learned potential PET-MAD (195 atoms): 5,855 s on 16 vCPUs (Intel Xeon).", "anneals by molecular dynamics, and relaxations with a learned potential, and not DFT (141 atoms): 106 s on one shared H100.", "relaxations with a learned potential, and not DFT, 2 runs (141 to 145 atoms): 1 s each on one shared H100.", "rev-vdW-DF2 relaxation of a slab in our DFT code, 10 runs (141 to 145 atoms): 169 to 503 s each on 16 vCPUs (AMD EPYC, Intel Xeon).", "rev-vdW-DF2 single point on a slab in our DFT code, with a search for lower electronic states, 4 runs (141 to 145 atoms): 39 to 753 s each on 16 vCPUs (AMD EPYC, Intel Xeon).", "a search for a fragment's poses with the learned potential PET-MAD (91 atoms): 136 s on 16 vCPUs (AMD EPYC).", "a search for a fragment's poses among spectators with the learned potential PET-MAD (145 atoms): 615 s on 16 vCPUs (Intel Xeon).", "r²SCAN+rVV10 single point on a slab in our DFT code, with a search for lower electronic states, 2 runs (141 to 145 atoms): 243 to 370 s each on 16 vCPUs (AMD EPYC).", "optB88-vdW single point on a slab in our DFT code, with a search for lower electronic states, 2 runs (141 to 145 atoms): 107 to 205 s each on 16 vCPUs (AMD EPYC, Intel Xeon).", "RPBE single point on a slab in our DFT code, with a search for lower electronic states, 2 runs (141 to 145 atoms): 68 to 116 s each on 16 vCPUs (AMD EPYC).", "rev-vdW-DF2 force constants of an adsorbate by finite differences in our DFT code (145 atoms): 464 s on 16 vCPUs (AMD EPYC)."]}